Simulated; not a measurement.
{"formula": "SrS2", "space_group": "I4/mcm", "property": "point defect", "of": {"defect": "Se on S's site"}, "method": {"name": "HSE06 supercell at one k-point, with the atoms held where r²SCAN left them after a search in PBEsol, and corrected for its size", "program": "VASP 6.6.1, with our DFT code for the band gap and the permittivities, and pydefect 0.10.1 for the correction"}, "notes": ["Charges from +2 to −2 were calculated, in a supercell of 48 atoms whose images lie 11.6 Å apart. There, at one mean-value k-point, away from Γ, VASP relaxed 15 defect structures with PBEsol, and then, with r²SCAN, the best at each charge that the defect held. A relaxation stops, often at its first step in the second functional, once it is predicted to gain under 4 meV more in the first or 8 meV in the second, and that gain is counted. One that runs out of steps may have up to 50 meV left. The size correction (after Kumagai and Oba) uses a static permittivity of 9.2 to 9.5 by axis.", "An electron that might trap itself beside it wasn't sought. Only the nearest neighbours are listed, so longer bonds may be left out.", "The remaining notes are on the crystal's structure and ground state.", "The measured crystal that matches it was made under high pressure, and may be only metastable at normal pressure.", "The gap in r²SCAN is typically 20 to 30% too narrow, by our tests."], "caution": "Some of these results are doubtful; see the notes after them.", "values": {"host_band_gap_eV": 2.35, "stable_charges": [0, -1, -2], "transition_levels": [{"charges": "0/-1", "above_valence_band_eV": 2.06, "below_conduction_band_eV": 0.29}, {"charges": "-1/-2", "above_valence_band_eV": 2.25, "below_conduction_band_eV": 0.11}]}, "structure": {"cell": {"a": 6.128, "c": 7.683}, "sites": [["Sr", "4a", 0, 0, 0.25], ["S", "8h", 0.1218, 0.6218, 0]], "relaxed_in": "r²SCAN", "starting_structure": "a measured one from the Crystallography Open Database"}, "ground_state": {"method": "r²SCAN", "program": "our DFT code", "energy_above_hull_meV_per_atom": 22, "magnetic_order": "none"}, "notes_on_the_results": {"notes": ["VASP then ran HSE06 on three of the defect's structures and on the perfect cell, with the atoms held. Those are the states that were stable in r²SCAN or might become so, and the hybrid hasn't tested any other charge. The valence-band top is the perfect cell's highest level, moved by r²SCAN's step from its k-point to the true top, and the gap of 2.4 eV is HSE06's by our DFT code.", "As the Fermi level rises through the gap, the defect's charge goes from 0 to −1, then −2. (0/−1) lies 2.06 eV above the valence-band top and 0.29 eV below the conduction-band bottom. (−1/−2) lies 2.25 eV above the valence-band top and 0.11 eV below the conduction-band bottom. No positive state was found to be stable in the gap.", "Counting from the valence-band top, the study from r²SCAN's energies, in the same gap, has (0/−1) at 1.96 eV; (−1/−2) at 2.27 eV.", "At a charge of 0, it has 1 S at 2.25 Å, where S had 1 S at 2.11 Å. At a charge of −1, with one unpaired electron and 88% of the atoms' spin on one Se and one S, it has 1 S at 2.70 Å and 4 Sr at 3.05 Å, where S had 1 S at 2.11 Å and 4 Sr at 3.10 Å. At a charge of −2, it has 4 Sr at 2.96 Å and 5 S at 3.07 to 3.52 Å, where S had 5 S at 2.11 to 3.44 Å and 4 Sr at 3.10 Å, and lies 0.4 Å off the site.", "That near the conduction-band bottom, and at so high a charge, (−1/−2) may not lie in the gap at all, given the error of the correction for the cell's size.", "The charge −1 is stable by only 0.09 eV, which is within this method's error, so it may not be stable at all. In the study in r²SCAN, the last electron at a charge of −1 and −2 is bound hardly more deeply, if at all, than one that traps itself in the perfect crystal, which gains 0.83 eV with its self-interaction avoided. So it may belong or pass to the host, and those charges may not be stable.", "The remaining notes are on the crystal's structure and ground state.", "Only estimates put some other structures of this formula higher, so one may still be lower. They rest partly on a stored DFT result in ABINIT's r²SCAN, shifted by a fit to the scale of our DFT code's r²SCAN, and partly on a structure that a learned potential relaxed, and DFT didn't."], "on_the_method": {"known_error": "This sort of defect wasn't checked systematically, but donors' levels deeper than 0.1 eV were 0.3 eV from measured ones on average, and anion vacancies' 0.5 eV."}}, "run_times": {"this_property": ["Our DFT code, r²SCAN single point (6 atoms, 75 k-points): 6 s on 4 vCPUs (Intel Xeon Platinum 8259CL).", "Our DFT code, HSE06 single point with band energies (6 atoms, 75 k-points, bands at 4 k-points): 20 s on 16 vCPUs (Intel Xeon).", "Our DFT code, r²SCAN single point with band energies (6 atoms, 5×5×5 k-mesh, bands at 4 k-points): 7 s on 4 vCPUs (Intel Xeon).", "Our DFT code, r²SCAN DFPT Γ-point phonons, permittivity and Born charges with their ground state (6 atoms, 5×5×5 k-mesh, further k-points of its own for the field's response): 10 s on 16 vCPUs (AMD EPYC).", "pydefect, finite-size charge corrections, 21 runs: 1 to 3 s each on 4 vCPUs (AMD EPYC), summing to 44 s.", "Its runs, timed or not, include those on the perfect crystal, and the semilocal search for the defect's structures."]}}